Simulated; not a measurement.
{"material": "Ga0.75Sc0.25N with Y on 16.7% of the cation sites, stress-free", "series": ["Wurtzites with 8 Y on cation sites, in a cell of 48 formula units, stress-free: the host changes", "Ga0.75Sc0.25N with 8 X on cation sites, in a cell of 48 formula units, stress-free: the element X changes", "Ga0.75Sc0.25N with n Y on cation sites, in a cell of 48 formula units, stress-free: the number n changes"], "method": "Plane-wave PAW DFT in our DFT code, with static nuclei, in a neutral periodic cell of 48 formula units, Ga28Sc12Y8N48. Structures were searched with the learned potential PET-MAD, which also proposed the steps, and relaxed on r²SCAN+rVV10's forces at the k-point (¼, ¼, ¼). Values in r²SCAN, PBEsol and LDA are each relaxed again in that functional, on its own lattice, and HSE06's are single points on the r²SCAN+rVV10 structures. Energies, gaps and charges are taken on four k-points that include Γ, after a search for lower electronic states, which also tries spin in the main method, and in the others if the gap is narrow. A gap is between the last filled and the first empty level there, a defect's included. The smooth cutoff is centred at 570 eV, or 510 eV in HSE06. The cell's size and c/a are free, and it keeps its hexagonal or cubic shape. The cations are in one fixed quasi-random arrangement. Coordinations are Hoppe's effective ones, with their weighted bond lengths. The layered structure is the wurtzite's own cell, relaxed with each column's mean buckling held at zero, so it needn't be a minimum. Rock salt and zinc blende have a quasi-random arrangement of their own. Two cells' levels are lined up by the mean electrostatic potential at their N atoms. There is no vibrational, surface or interface energy.", "known_errors": ["The checks against measurements give mean differences, for r²SCAN+rVV10 unless another method is named. Our marks were set beforehand. A value's is in brackets, and changes between compositions or stresses have to be within 50% of their size, with 80% going the right way.", "The lattice constant a, against AlScN and GaScN films: 0.8% off on 13 values (mark 1%); the changes are 31% off; 9 of 9 go the right way. This met our marks.", "The ratio c/a, against AlScN, AlBN, GaScN and ZnMgO films: 0.9% off on 20 values (mark 1.5%); the changes are 33% off; 12 of 12 go the right way. This met our marks.", "The HSE06 gap, against AlScN, AlBN, AlYN and ZnMgO films: 12% off on 13 values (mark 10%); the changes are 39% off; 7 of 8 go the right way. This missed our marks.", "The dopant's share past which rock salt is lower than wurtzite, against where it first appears in films: 33% off on 4 values (mark 25%). This missed our marks. It's 49% against 35 to 40% in AlScN, 37% against 58% in ZnMgO, and 19% against 30% in AlCrN.", "Other dopants weren't checked, nor the effects of vacancies or strain.", "VASP's r²SCAN+rVV10 differs by 1% on 7 energies (of 339 meV per formula unit on average).", "In undoped crystals, on 33 energies (of 350 meV per formula unit on average), the differences from the RPA are 3% for r²SCAN+rVV10, 5% for r²SCAN, 9% for PBEsol, 6% for LDA and 4% for HSE06.", "A doped cell's stress-free phases are searched twice, the second time harder. So a lower form may remain.", "Another quasi-random arrangement of the dopants changed 36 energies between phases by 5% on average, and 27 meV per formula unit at most."], "energy_over_the_wurtzite_phase_meV_per_formula_unit": {"layered hexagonal (held flat)": {"r²SCAN+rVV10": 164.5, "r²SCAN": 173.9, "PBEsol": 142.9, "LDA": 143.4, "HSE06": 170.2, "methods_agree_on_the_sign": "yes"}, "rock salt": {"r²SCAN+rVV10": 280.6, "r²SCAN": 330.2, "PBEsol": 255.6, "LDA": 246.3, "HSE06": 339.3, "methods_agree_on_the_sign": "yes"}, "zinc blende": {"r²SCAN+rVV10": 80.8, "r²SCAN": 79.3, "PBEsol": 72.5, "LDA": 74.0, "HSE06": 84.4, "methods_agree_on_the_sign": "yes"}}, "lowest_of_these": {"r²SCAN+rVV10": "wurtzite", "r²SCAN": "wurtzite", "PBEsol": "wurtzite", "LDA": "wurtzite", "HSE06": "wurtzite"}, "changes": {"from": "GaN with Sc on 25% of the cation sites, stress-free", "the layered hexagonal (held flat) phase's energy over the wurtzite phase's, in meV per formula unit": {"r²SCAN+rVV10": -103.7, "r²SCAN": -104.9, "PBEsol": -105.4, "LDA": -108.7, "HSE06": -105.9, "methods_agree_on_the_sign": "yes"}, "the rock salt phase's energy over the wurtzite phase's, in meV per formula unit": {"r²SCAN+rVV10": -191.8, "r²SCAN": -198.6, "PBEsol": -191.2, "LDA": -197.3, "HSE06": -197.5, "methods_agree_on_the_sign": "yes"}, "the zinc blende phase's energy over the wurtzite phase's, in meV per formula unit": {"r²SCAN+rVV10": 28.9, "r²SCAN": 27.7, "PBEsol": 25.7, "LDA": 26.9, "HSE06": 27.8, "methods_agree_on_the_sign": "yes"}, "the wurtzite phase's gap, in eV": {"r²SCAN+rVV10": -0.25, "r²SCAN": -0.23, "PBEsol": -0.22, "LDA": -0.29, "HSE06": -0.29, "methods_agree_on_the_sign": "yes"}, "the wurtzite phase's last filled and first empty levels, in eV": {"HSE06": [-0.14, -0.43]}}, "phases": {"wurtzite": {"search": "PET-MAD relaxed 51 starts, of which 51 kept this phase, and r²SCAN+rVV10 refined 2.", "r²SCAN+rVV10": {"a_A": 3.392, "c_A": 5.195, "c_over_a": 1.531, "mean_u": 0.3953, "least_and_most_buckling_of_a_column_A": [0.36, 0.67], "volume_per_cation_site_A3": 25.88, "by_element": {"Ga": {"coordination": 3.9, "bond_A": 1.969, "bader_charge_e": 1.62}, "Y": {"coordination": 4.1, "bond_A": 2.225, "bader_charge_e": 1.99}, "Sc": {"coordination": 4.0, "bond_A": 2.096, "bader_charge_e": 1.89}, "N": {"coordination": 3.7, "bond_A": 2.019, "bader_charge_e": -1.75}}}, "r²SCAN": {"a_A": 3.397, "c_A": 5.22}, "PBEsol": {"a_A": 3.391, "c_A": 5.188}, "LDA": {"a_A": 3.363, "c_A": 5.132}, "gap_eV": {"r²SCAN+rVV10": 2.58, "r²SCAN": 2.6, "PBEsol": 2.16, "LDA": 2.3, "HSE06": 3.37}}, "layered hexagonal (held flat)": {"r²SCAN+rVV10": {"a_A": 3.53, "c_A": 4.644, "c_over_a": 1.316, "mean_u": 0.5, "least_and_most_buckling_of_a_column_A": [0.0, 0.0], "volume_per_cation_site_A3": 25.05, "by_element": {"Ga": {"coordination": 3.8, "bond_A": 2.006, "bader_charge_e": 1.63}, "Y": {"coordination": 4.7, "bond_A": 2.253, "bader_charge_e": 1.98}, "Sc": {"coordination": 4.6, "bond_A": 2.137, "bader_charge_e": 1.9}, "N": {"coordination": 4.0, "bond_A": 2.066, "bader_charge_e": -1.76}}}, "r²SCAN": {"a_A": 3.534, "c_A": 4.668}, "PBEsol": {"a_A": 3.531, "c_A": 4.627}, "LDA": {"a_A": 3.502, "c_A": 4.578}, "gap_eV": {"r²SCAN+rVV10": 1.7, "r²SCAN": 1.7, "PBEsol": 1.31, "LDA": 1.47, "HSE06": 2.42}, "last_filled_and_first_empty_levels'_shifts_from_the_wurtzite_phase_eV": {"HSE06": [0.82, -0.13]}}, "rock salt": {"search": "PET-MAD relaxed 67 starts, of which 67 kept this phase, and r²SCAN+rVV10 refined 6.", "r²SCAN+rVV10": {"a_A": 4.441, "volume_per_cation_site_A3": 21.89, "by_element": {"Ga": {"coordination": 5.1, "bond_A": 2.111, "bader_charge_e": 1.65}, "Sc": {"coordination": 5.8, "bond_A": 2.224, "bader_charge_e": 1.92}, "Y": {"coordination": 5.8, "bond_A": 2.323, "bader_charge_e": 2.0}, "N": {"coordination": 5.3, "bond_A": 2.168, "bader_charge_e": -1.77}}}, "r²SCAN": {"a_A": 4.459}, "PBEsol": {"a_A": 4.432}, "LDA": {"a_A": 4.394}, "gap_eV": {"r²SCAN+rVV10": 1.9, "r²SCAN": 1.95, "PBEsol": 1.44, "LDA": 1.39, "HSE06": 2.65}, "last_filled_and_first_empty_levels'_shifts_from_the_wurtzite_phase_eV": {"HSE06": [0.59, -0.14]}}, "zinc blende": {"search": "PET-MAD relaxed 51 starts, of which 51 kept this phase, and r²SCAN+rVV10 refined 2.", "r²SCAN+rVV10": {"a_A": 4.707, "volume_per_cation_site_A3": 26.07, "by_element": {"Ga": {"coordination": 4.0, "bond_A": 1.975, "bader_charge_e": 1.6}, "Sc": {"coordination": 4.0, "bond_A": 2.081, "bader_charge_e": 1.87}, "Y": {"coordination": 4.0, "bond_A": 2.22, "bader_charge_e": 1.96}, "N": {"coordination": 3.8, "bond_A": 2.023, "bader_charge_e": -1.73}}}, "r²SCAN": {"a_A": 4.717}, "PBEsol": {"a_A": 4.704}, "LDA": {"a_A": 4.661}, "gap_eV": {"r²SCAN+rVV10": 2.49, "r²SCAN": 2.5, "PBEsol": 2.06, "LDA": 2.22, "HSE06": 3.29}, "last_filled_and_first_empty_levels'_shifts_from_the_wurtzite_phase_eV": {"HSE06": [-0.07, -0.14]}}}, "r²SCAN+rVV10_structure_of_the_wurtzite_phase": {"cell_A": [[10.176, 0.0, 0.0], [0.0, 11.75, 0.0], [0.0, 0.0, 10.389]], "fractional_positions": {"Ga": "0.0028 0.0023 0.0039; 0.1646 0.2467 0.0130; 0.9938 0.1584 0.2491; 0.1676 0.4116 0.2500; 0.9952 0.0013 0.5025; 0.9993 0.1559 0.7550; 0.0016 0.4867 0.0088; 0.1603 0.9218 0.2558; 0.0082 0.5113 0.5031; 0.1630 0.7550 0.5099; 0.9977 0.6761 0.7607; 0.1613 0.9214 0.7494; 0.3434 0.1658 0.2574; 0.5026 0.4079 0.2614; 0.5118 0.2503 0.5018; 0.3338 0.4963 0.0154; 0.4959 0.7541 0.0072; 0.5034 0.9219 0.2514; 0.4935 0.7522 0.4993; 0.4898 0.9181 0.7585; 0.8434 0.2439 0.0033; 0.6666 0.1678 0.2458; 0.8333 0.2414 0.4995; 0.6723 0.1613 0.7608; 0.8318 0.7585 0.0138; 0.8311 0.9308 0.2493; 0.6636 0.4973 0.5050; 0.8453 0.9192 0.7630", "Y": "0.1642 0.2454 0.4794; 0.1697 0.4186 0.7564; 0.0067 0.6661 0.2280; 0.6653 0.0131 0.5126; 0.8427 0.4046 0.7251; 0.6689 0.4927 0.9939; 0.8375 0.7535 0.4872; 0.6668 0.6816 0.7519", "Sc": "0.1665 0.7553 0.9811; 0.3234 0.9998 0.0097; 0.4941 0.2493 0.9972; 0.3336 0.9889 0.4864; 0.3288 0.1590 0.7441; 0.4954 0.4105 0.7343; 0.3319 0.6784 0.2428; 0.3351 0.5093 0.4802; 0.3345 0.6705 0.7439; 0.6683 0.9982 0.9841; 0.8334 0.4026 0.2636; 0.6560 0.6675 0.2437", "N": "0.0014 0.0011 0.1913; 0.1687 0.2426 0.2099; 0.9806 0.1561 0.4343; 0.1590 0.4286 0.4406; 0.0002 0.9991 0.6928; 0.1529 0.2379 0.6936; 0.0034 0.1637 0.9470; 0.1705 0.4135 0.9720; 0.0031 0.4785 0.1954; 0.1773 0.7732 0.1776; 0.0210 0.6647 0.4409; 0.1491 0.9141 0.4445; 0.0059 0.5259 0.6903; 0.1585 0.7587 0.7078; 0.9878 0.6585 0.9621; 0.1559 0.9263 0.9363; 0.3314 0.0033 0.2151; 0.4999 0.2494 0.1983; 0.3602 0.1621 0.4473; 0.5082 0.4104 0.4528; 0.3291 0.9902 0.6918; 0.5129 0.2340 0.6929; 0.3208 0.1674 0.9471; 0.4782 0.4147 0.9359; 0.3374 0.4926 0.2107; 0.4967 0.7655 0.1929; 0.3263 0.6856 0.4473; 0.5048 0.9056 0.4369; 0.3394 0.5069 0.6770; 0.4893 0.7683 0.6860; 0.3419 0.6583 0.9531; 0.4879 0.9102 0.9460; 0.6627 0.0061 0.1942; 0.8350 0.2356 0.1900; 0.6706 0.1888 0.4306; 0.8393 0.4170 0.4714; 0.6666 0.9932 0.7342; 0.8338 0.2153 0.6845; 0.6768 0.1752 0.9463; 0.8552 0.4009 0.9436; 0.6624 0.4889 0.2078; 0.8227 0.7673 0.2074; 0.6468 0.6563 0.4511; 0.8401 0.9328 0.4348; 0.6614 0.4995 0.7007; 0.8520 0.7659 0.7014; 0.6670 0.6825 0.9708; 0.8486 0.9148 0.9515"}}, "run_times": ["one phase's search with PET-MAD, and its r²SCAN+rVV10 relaxations in our DFT code, 6 runs (96 atoms): 81 to 354 s each on 8 vCPUs (AMD EPYC, Intel Xeon).", "one route's r²SCAN+rVV10 relaxations and elastic bands in our DFT code, with starts and steps from PET-MAD (96 atoms): 554 s on 8 vCPUs (AMD EPYC).", "r²SCAN+rVV10 single points in our DFT code, with a search for lower electronic states and Bader charges (96 atoms): 1,186 s on 8 vCPUs (Intel Xeon).", "the phases, bands and saddle relaxed again in r²SCAN, in our DFT code, with steps from PET-MAD (96 atoms): 620 s on 8 vCPUs (Intel Xeon).", "r²SCAN single points in our DFT code, with a search for lower electronic states (96 atoms): 431 s on 8 vCPUs (Intel Xeon).", "the phases, bands and saddle relaxed again in PBEsol, in our DFT code, with steps from PET-MAD (96 atoms): 477 s on 8 vCPUs (Intel Xeon).", "PBEsol single points in our DFT code, with a search for lower electronic states (96 atoms): 125 s on 8 vCPUs (Intel Xeon).", "the phases, bands and saddle relaxed again in LDA, in our DFT code, with steps from PET-MAD (96 atoms): 406 s on 8 vCPUs (Intel Xeon).", "LDA single points in our DFT code, with a search for lower electronic states (96 atoms): 349 s on 8 vCPUs (Intel Xeon).", "HSE06 single points in our DFT code, with a search for lower electronic states (96 atoms): 1,741 s on 16 vCPUs (AMD EPYC)."]}